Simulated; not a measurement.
{"formula": "C14H14N2Na2O5", "space_group": "Pc", "property": "orbital make-up of the electronic states", "method": {"name": "r²SCAN+rVV10, with Löwdin's projections of the states", "program": "our DFT code", "known_error": "In our tests on 61 crystals, our DFT code and VASP agreed within 0.05 eV on a centre and 1 point on a share nine times in ten, but another choice of orbitals often changes a share by 10 to 60% of itself, and typically moves a centre by 0.1 eV, or by 0.3 for an early metal's d and 0.7 for a metal's p."}, "notes": ["Our DFT code projects the states on free atoms' orbitals, made orthogonal by Löwdin's method, and our own script averages over energy, so counts and shares are approximate.", "A shell's centre is the mean energy of the middle 80% of its filled states, over all its element's atoms, and its marks are the means around their 10% and 90% points. Its count includes its share of the bonds, so a formally empty shell has one too.", "Energies are from the valence-band top, and states are counted down to −12 eV. A shell may have gaps between its marks, so its centre is a mean and needn't be a level. Weight in a distant band can pull a mark far out, and the centre too.", "The shares of the highest filled and the lowest empty state are means over any states that are degenerate with them. Those within 0.3 eV can differ, since a flatter band nearby can outweigh that state.", "The rest of the states lies in shells that aren't named, such as most elements' outer s, or in no orbital, as between the atoms. Most metals' empty p shells aren't projected on, so their neighbours' counts and shares take in part of that weight.", "The remaining notes are on the crystal's structure and ground state.", "The gap in r²SCAN+rVV10 is typically 20 to 30% too narrow, by our tests."], "caution": "Some of these results are doubtful; see the notes after them.", "values": {"filled_shells": {"C 2p": {"electrons_per_atom": 2.7, "centre_eV": -5.2, "lower_mark_eV": -9.9, "upper_mark_eV": -1.2}, "O 2p": {"electrons_per_atom": 4.8, "centre_eV": -3.83, "lower_mark_eV": -7.8, "upper_mark_eV": -1.4}, "N 2p": {"electrons_per_atom": 4.1, "centre_eV": -5.55, "lower_mark_eV": -9.4, "upper_mark_eV": -0.6}, "H 1s": {"electrons_per_atom": 0.6, "centre_eV": -6.61, "lower_mark_eV": -10.1, "upper_mark_eV": -3.7}}, "shares_within_0.3_eV_of_the_valence_band_top_percent": {"C 2p": 62, "N 2p": 31, "O 2p": 4, "the rest": 3}, "shares_within_0.3_eV_of_the_conduction_band_bottom_percent": {"C 2p": 78, "O 2p": 14, "N 2p": 2, "H 1s": 1, "the rest": 5}, "shares_of_the_highest_filled_state_percent": {"C 2p": 63, "N 2p": 31, "O 2p": 2, "H 1s": 1, "the rest": 4}, "shares_of_the_lowest_empty_state_percent": {"C 2p": 80, "O 2p": 13, "N 2p": 2, "the rest": 5}}, "structure": {"cell": {"a": 15.301, "b": 5.631, "c": 7.904, "beta": 103.16}, "sites": [["Na", "2a", 0.0008, 0.0977, 0.0073], ["Na", "2a", 0.1184, 0.3603, 0.4078], ["C", "2a", 0.2016, 0.159, 0.07], ["C", "2a", 0.2957, 0.1897, 0.1714], ["C", "2a", 0.3231, 0.3896, 0.279], ["C", "2a", 0.3605, 0.0234, 0.1507], ["C", "2a", 0.4143, 0.4134, 0.3618], ["C", "2a", 0.45, 0.048, 0.2334], ["C", "2a", 0.4766, 0.2458, 0.3392], ["C", "2a", 0.638, 0.2739, 0.0721], ["C", "2a", 0.6693, 0.4727, 0.1733], ["C", "2a", 0.6976, 0.1054, 0.0389], ["C", "2a", 0.7608, 0.5007, 0.2361], ["C", "2a", 0.7903, 0.1272, 0.107], ["C", "2a", 0.8228, 0.3321, 0.2055], ["C", "2a", 0.9204, 0.375, 0.2774], ["O", "2a", 0.0751, 0.2246, 0.6785], ["O", "2a", 0.1405, 0.2968, 0.0983], ["O", "2a", 0.1855, 0.0008, 0.9532], ["O", "2a", 0.9462, 0.4172, 0.8279], ["O", "2a", 0.9747, 0.2033, 0.2838], ["N", "2a", 0.264, 0.4405, 0.8089], ["N", "2a", 0.8464, 0.0467, 0.5665], ["H", "2a", 0.0296, 0.3059, 0.7267], ["H", "2a", 0.1121, 0.134, 0.7762], ["H", "2a", 0.2049, 0.4329, 0.7203], ["H", "2a", 0.2914, 0.281, 0.8487], ["H", "2a", 0.3386, 0.126, 0.5652], ["H", "2a", 0.4343, 0.433, 0.9447], ["H", "2a", 0.4986, 0.0832, 0.7136], ["H", "2a", 0.5466, 0.271, 0.4033], ["H", "2a", 0.5666, 0.2481, 0.0208], ["H", "2a", 0.623, 0.3968, 0.703], ["H", "2a", 0.6735, 0.0495, 0.4601], ["H", "2a", 0.7868, 0.3449, 0.8128], ["H", "2a", 0.8118, 0.1904, 0.5102], ["H", "2a", 0.8957, 0.0966, 0.6691]], "relaxed_in": "r²SCAN+rVV10", "starting_structure": "a measured one from the Crystallography Open Database"}, "ground_state": {"method": "r²SCAN+rVV10", "program": "our DFT code", "energy_above_hull_meV_per_atom": 117, "magnetic_order": "none"}, "notes_on_the_results": {"notes": ["What a shell has below the lowest energy that is counted, as in the 2s bands of N, O and F, is left out, so its count can be short. That limit may run through a band here, so the marks and centres of H 1s may depend on it.", "The remaining notes are on the crystal's structure and ground state.", "Its volume ends 5% smaller than in the measured structure from which it began. The calculation leaves out thermal and zero-point expansion."]}, "run_times": {"this_property": ["Our DFT code, r²SCAN+rVV10 single point with density of states (74 atoms, 60 k-points, 320-point k-mesh for the density of states): 4.8 min on 16 vCPUs (AMD EPYC)."]}}